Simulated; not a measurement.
{"formula": "FePt2", "space_group": "I4/mmm", "property": "Raman spectrum", "method": {"name": "harmonic modes at Γ, from force constants by displacements in r²SCAN", "program": "The DFT code, with our own scripts for the modes and their symmetries", "known_error": "In our tests on 8 metals, half of 23 measured Raman lines were met within 2.1%, but three were 13 to 15% off."}, "notes": ["The lines' areas aren't calculated.", "Scattering by magnons is left out.", "The k-points can move a metal's low modes far: in our tests a denser mesh raised one by half in one metal, and made a large imaginary one real in another.", "Wavevectors q are in the reciprocal axes of the conventional cell.", "The values leave out spin–orbit coupling.", "The remaining notes are on the crystal's structure and ground state.", "r²SCAN puts the magnetic metals Cr, Fe and Co too low in energy beside many of their compounds, so one that has been made can seem unstable, most of all where that element is among its competing phases.", "r²SCAN can give a metal moments that are too large, or that the real one lacks, and can choose the wrong order."], "caution": "Some of these results are doubtful; see the notes after them.", "values": {"lines_allowed_by_symmetry": 2, "strongest_line_cm-1": null, "strongest_line_percent_of_area": null, "strongest_line_efficiency_1e-9_per_cm_per_sr": null, "total_efficiency_1e-9_per_cm_per_sr": null, "lines": [{"frequency_cm-1": 83, "symmetry": "Eg", "kinetic_energy_and_motion": "Pt 100%"}, {"frequency_cm-1": 149, "symmetry": "A1g", "kinetic_energy_and_motion": "Pt 100%"}], "optical_modes_by_where_symmetry_allows_them": {"Raman": "A1g + Eg", "infrared": "A2u + Eu"}}, "structure": {"cell": {"a": 2.746, "c": 11.44}, "sites": [["Fe", "2a", 0, 0, 0], ["Pt", "4e", 0, 0, 0.3424]], "relaxed_in": "r²SCAN", "starting_structure": "a calculated one from the Alexandria database"}, "ground_state": {"method": "r²SCAN", "program": "dft", "energy_above_hull_meV_per_atom": 4, "magnetic_order": "ferromagnetic"}, "notes_on_the_results": {"notes": ["In r²SCAN the crystal has no gap, so any laser would be in resonance.", "Its harmonic spectrum, by frozen waves, has a mode of 41i cm⁻¹ at q = (1/4, 0, 3/4), so the crystal may distort at 0 K, and all of this is for the undistorted structure. r²SCAN can invent an imaginary mode in a magnetic metal: in our test it gave a stable ferromagnet (hcp Co) a large one, in two programs."]}, "run_times": {"this_property": ["r²SCAN finite-difference Γ-point phonons with their ground state (3 atoms, 4,608 k-points, spin-polarised): 1.9 min on 16 vCPUs (AMD EPYC)."]}}